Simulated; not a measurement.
{"formula": "K2TlSeS", "space_group": "P2_1/m", "property": "relaxed structure and formation energy", "method": {"name": "r²SCAN+rVV10", "program": "dft"}, "notes": ["A learned potential took the relaxation's first steps, and DFT finished it. No distortion of lower symmetry was looked for, except any that an order of spins or orbitals brings, so the crystal may be unstable against one.", "The values with spin–orbit coupling rest on a further run, with no atom moved. All the others leave it out.", "The hull is built from a list of measured and predicted phases of these elements, in the same method. Most of those were relaxed by a learned potential and then loosely by DFT, which in a few left the potential's cell as it was.", "Without spin–orbit coupling, which lowers free atoms of Tl, Pb, Bi and Po, the cohesive energy is too high.", "The states at the Fermi level are averaged over about 0.1 eV.", "A label such as K1 counts that element's sites, in the structure's order.", "The formation energy is relative to bcc K, hcp Tl, trigonal Se and orthorhombic S₈.", "Our list of phases has no other structure of this formula, so none was compared."], "values": {"formation_energy_eV_per_atom": -0.964, "energy_above_hull_meV_per_atom": 49, "cohesive_energy_eV_per_atom": 2.96, "band_gap_eV": 0.0, "states_at_fermi_level_per_eV_per_atom": 0.1, "unenhanced_sommerfeld_coefficient_mJ_per_K2_per_mol_of_atoms": 0.24, "density_g_per_cm3": 4.17, "volume_Å3_per_atom": 31.35, "magnetic_order": "none", "formation_energy_with_spin_orbit_eV_per_atom": -0.957, "band_gap_with_spin_orbit_eV": 0.0, "states_at_fermi_level_with_spin_orbit_per_eV_per_atom": 0.1, "dimensions_of_bonding": 3, "is_polar": false, "nearest_neighbours_Å": {"Tl–S": 2.57, "Tl–Se": 2.81, "K–S": 3.13}, "neighbours": {"K1": "3 S (1 at 3.13 and 2 at 3.29 Å), 3 Se (1 at 3.48 and 2 at 3.83 Å), 1 K at 3.70 Å and 1 Tl at 3.70 Å [KS₃Se₃ octahedron, uneven bonds, angles 81 to 105°]", "K2": "3 S (1 at 3.13 and 2 at 3.19 Å), 3 Tl (1 at 3.49 and 2 at 3.66 Å), 3 Se (1 at 3.58 and 2 at 3.78 Å) and 3 K (1 at 3.70 and 2 at 3.71 Å) [KS₃Se₃ octahedron, angles 73 to 109°]", "Tl": "1 S at 2.57 Å and 3 Se (2 at 2.81 and 1 at 3.13 Å) [TlSSe₃, with angles of 95, 99, 110 and 136°]", "Se": "3 Tl (2 at 2.81 and 1 at 3.13 Å) and 6 K at 3.48 to 3.83 Å", "S": "1 Tl at 2.57 Å and 6 K (2 at 3.13, 2 at 3.19 and 2 at 3.29 Å)"}, "lowest_mixture_of_other_formulas": [{"formula": "K5TlSe4", "space_group": "Pbca", "share_of_atoms": 0.375, "formation_energy_eV_per_atom": -1.156, "structure_is_by_analogy": true}, {"formula": "K3TlS3", "space_group": "P2_1/c", "share_of_atoms": 0.35, "formation_energy_eV_per_atom": -1.063, "structure_is_by_analogy": true}, {"formula": "Tl2Se", "space_group": "P3", "share_of_atoms": 0.15, "formation_energy_eV_per_atom": -0.424, "structure_is_by_analogy": true}, {"formula": "K5TlS4", "space_group": "Pbca", "share_of_atoms": 0.125, "formation_energy_eV_per_atom": -1.149, "structure_is_by_analogy": true}], "energy_above_that_mixture_meV_per_atom": 49}, "structure": {"cell": {"a": 7.592, "b": 5.205, "c": 7.939, "beta": 92.02}, "sites": [["K", "2e", -0.001, 0.25, 0.2108], ["K", "2e", 0.4817, 0.25, 0.1652], ["Tl", "2e", 0.6927, 0.25, 0.5627], ["Se", "2e", 0.2806, 0.25, 0.5663], ["S", "2e", 0.7587, 0.25, 0.8824]], "relaxed_in": "r²SCAN+rVV10", "before_relaxation": {"source": "a calculated one from the Alexandria database", "space_group": "P2_1/m", "cell": {"a": 7.879, "b": 5.272, "c": 8.117, "beta": 92.68}, "sites": [["K", "2e", 0.0047, 0.25, 0.2059], ["K", "2e", 0.4826, 0.25, 0.1634], ["Tl", "2e", 0.6879, 0.25, 0.5666], ["Se", "2e", 0.2851, 0.25, 0.5578], ["S", "2e", 0.7545, 0.25, 0.885]]}}, "notes_on_the_results": {"notes": ["Through its 3 Se and 1 S, Tl shares edges with 2 Tl, and corners with 2 Tl (Tl–Se–Tl 136°). That count leaves out K.", "No moments survive from a start with parallel spins."], "on_the_method": {"known_error": "On compounds with a large volume per atom in our tests, it missed measured formation enthalpies by 0.06 eV per atom and volumes by 1.7% on average. Its competing phases and elements may have used any of our builds. Put on one zero, their energies agreed within 0.13 meV per atom in nine of ten, but about one magnetic run in fifty ended in another state."}}, "run_times": {"relaxation_and_ground_state": ["The learned potential PET-MAD, first guess at the structure, which DFT may not use (10 atoms): 12 s on 4 vCPUs (Intel Xeon).", "r²SCAN+rVV10 single point, 2 runs (10 atoms): 14 s (120 k-points, light settings) and 22 s (32 k-points, spin-polarised) on 4 vCPUs (Intel Xeon).", "r²SCAN+rVV10 single point, 2 runs (10 atoms): 5 s (120 k-points, spin-polarised, light settings) and 14 s (280 k-points) on 16 vCPUs.", "r²SCAN+rVV10 relaxation, 2 runs (10 atoms, 6 steps): 23 s (280 k-points) and 30 s (128 k-points) on 16 vCPUs (Intel Xeon).", "r²SCAN+rVV10 single point with band energies (10 atoms, 144 k-points, bands at 214 k-points): 15 s on 16 vCPUs (Intel Xeon).", "r²SCAN+rVV10 single point with density of states (10 atoms, 64 k-points, 512-point k-mesh for the density of states): 16 s on 16 vCPUs (Intel Xeon).", "r²SCAN+rVV10+SOC single point with density of states (10 atoms, 64 k-points, 512-point k-mesh for the density of states): 69 s on 16 vCPUs (Intel Xeon).", "Together these used 49 vCPU-minutes."]}}